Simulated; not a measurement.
{"formula": "Sr16Cu8O23", "space_group": "P-1", "property": "altermagnetism and spin splitting", "method": {"name": "r²SCAN+U (U = 3 eV on Cu)", "program": "dft", "known_error": "Its classing of a given order agreed with a second analysis for all 137 antiferromagnets in our tests, so it is as sure as the calculated order and structure."}, "notes": ["The remaining notes are on the crystal's structure and ground state.", "In our tests on ten oxides and oxychlorides of divalent Cu, the gap in r²SCAN with a U missed measured ones by 0.4 eV on average, and was from 1.0 too narrow to 0.4 too wide.", "r²SCAN+U can choose the wrong magnetic order, or give one to a crystal that really has none."], "caution": "The crystal's structure or ground state is in some doubt; see the notes after the results.", "values": {"is_altermagnet": false, "largest_spin_moment_within_a_sphere_μB": 0.54}, "structure": {"cell": {"a": 6.855, "b": 10.116, "c": 11.225, "alpha": 106.46, "beta": 98.05, "gamma": 106.12}, "sites": [["Sr", "2i", 0.0304, 0.741, 0.3745], ["Sr", "2i", 0.0922, 0.3862, 0.3776], ["Sr", "2i", 0.1549, 0.863, 0.1252], ["Sr", "2i", 0.2056, 0.5095, 0.1283], ["Sr", "2i", 0.2824, 0.9918, 0.8741], ["Sr", "2i", 0.3409, 0.6419, 0.8713], ["Sr", "2i", 0.4057, 0.1138, 0.6258], ["Sr", "2i", 0.4652, 0.7615, 0.6227], ["Cu", "2i", 0.0672, 0.0658, 0.3766], ["Cu", "2i", 0.1869, 0.1861, 0.1256], ["Cu", "2i", 0.3223, 0.321, 0.8793], ["Cu", "2i", 0.4397, 0.4383, 0.6274], ["O", "1a", 0, 0, 0], ["O", "2i", 0.0478, 0.7373, 0.874], ["O", "2i", 0.1049, 0.4034, 0.8848], ["O", "2i", 0.1149, 0.1154, 0.7452], ["O", "2i", 0.1686, 0.8555, 0.622], ["O", "2i", 0.2054, 0.5158, 0.6256], ["O", "2i", 0.2541, 0.2521, 0.5024], ["O", "2i", 0.3023, 0.9859, 0.3756], ["O", "2i", 0.3253, 0.6392, 0.3726], ["O", "2i", 0.3734, 0.374, 0.2479], ["O", "2i", 0.4188, 0.1064, 0.1256], ["O", "2i", 0.4449, 0.7459, 0.1152]], "relaxed_in": "r²SCAN+U (U = 3 eV on Cu)", "starting_structure": "a calculated one from the Materials Project"}, "ground_state": {"method": "r²SCAN+U", "program": "dft", "energy_above_hull_meV_per_atom": 13, "magnetic_order": "antiferromagnetic"}, "notes_on_the_results": {"notes": ["In the calculated order, spins are opposed in all of the Cu1–Cu2 pairs at 3.48 Å and in all of the Cu1–Cu1 pairs at 3.52 Å. An element's sites are numbered as they come in the structure. The real crystal's pattern can be another.", "It isn't an altermagnet, since an inversion takes one spin's atoms to the other's, which makes the two spins' bands the same at every k-point. None of the orders that were searched is one.", "The remaining notes are on the crystal's structure and ground state.", "The lowest calculated mixture of competing phases rests on the fitted energy of Cu, with which that metal's compounds are usually off by 0.1 eV for each of its atoms, and seldom by over 0.3. Alloys and other metal-rich compounds of Cu are left out in r²SCAN+U, and one of them might lower the mixture."]}}